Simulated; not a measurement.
{"material": "amorphous SiO₂/largely crystalline HfO₂ with an oxide layer of 50% Na and 50% Zr", "family": "dipole layers between amorphous silica and largely crystalline hafnia", "design": {"dopant": "Zr", "codopant": "Na", "share": 50}, "added_cations_1e14_per_cm2": {"Na": 3.63, "Zr": 3.63}, "method": "Learned potentials made this structure. NEP89 quenched the two films, and PET-MAD relaxed them, and then, with every mass set to 25 u, melted the middle of the stack at 5000 K, held it at 3200 K for 4.5 ps, cooled it to 1400 K in 9 ps and then to 100 K, and relaxed it. r²SCAN at 500 eV (PAW, Γ point, dipole correction) then relaxed it for up to 12 steps, towards 0.12 eV/Å. Atoms tagged 0 stayed where the potentials put them, and those tagged 2 moved as one body. The undoped stacks' and crystalline oxides' values were calculated beforehand in the DFT code, with the same PAW files. A threshold shift is the vacuum step of a blank, which is the same stack with a layer of HfO₂, less this stack's.", "check_against_measurements": "This method missed its check: for six elements, differences between mean shifts were 0.32 V off, where 0.25 was allowed and predicting no change gives 0.44. That supports a large change's direction, and not its size. The other quantities are unchecked. No measured shift was compared for Na. No measured shift was compared for Zr.", "limits": "There is no silicon channel, gate metal or fixed charge, and the layer was put at the interface by hand. The potentials have no explicit long-range electrostatics. PET-MAD's energies favour large dipoles more than r²SCAN's do, so it probably exaggerates differences between layers. The slab's free faces can set its gap. The melt's height is fixed by an assumed volume for each oxide, which the added thickness mostly repeats.", "note": "This is one small glass. Its step scatters from glass to glass by 0.6 to 1.2 V, depending on the layer, so only the mean of many is a prediction. A state's shares are as the DFT code divides it among the atoms, and another division would give other shares.", "zero_of_the_shifts": "The blank only adds HfO₂ to HfO₂, which should shift nothing, yet its vacuum step lies 0.26 ± 0.05 V from that of the stack with no layer, for an unknown cause. So the zero of these shifts is unsure by about that much, and those from the blank were mostly more negative than the measured ones.", "threshold_shift_of_all_cells_V": {"mean": -0.966, "standard_error": 0.083, "cells": 127, "mean_from_the_stack_with_no_layer": -0.701}, "r2SCAN": {"vacuum_step_hafnia_less_silica_eV": -1.308, "slab_gap_eV": 4.141, "highest_filled_state_shares": {"O": 0.93, "Si": 0.04, "Hf": 0.0, "Na": 0.03, "Zr": 0.0}, "lowest_empty_state_shares": {"O": 0.4, "Si": 0.0, "Hf": 0.59, "Na": 0.0, "Zr": 0.02}, "threshold_shift_V": -0.691, "largest_force_left_eV_per_angstrom": 0.087, "dopants": {"Na": {"effective_coordination_number": 3.8, "oxygen_bond_angstrom": 2.351, "share_of_its_oxygens_on_Si": 0.46, "share_of_its_oxygens_on_Hf": 0.54}, "Zr": {"effective_coordination_number": 4.82, "oxygen_bond_angstrom": 2.052, "share_of_its_oxygens_on_Si": 0.0, "share_of_its_oxygens_on_Hf": 1.0}}, "Si_O_Si_bridges": 46, "oxygens_on_one_Si": 4, "O_O_bonds": 0}, "HSE06_on_that_structure": {"vacuum_step_hafnia_less_silica_eV": -1.413, "slab_gap_eV": 5.235}, "structure_from_the_learned_potentials": {"cell_angstrom": [10.5, 10.5, 29.0], "elements": "O O O O Si O O Si O O O Si O O Si O O Si O O O O O O O O O O Si O Si O Si O O Si O Si O O O O Si O Si O O Si O O Si Si Si O O Si O O O O O Si Si O Si Si O Si Si Si O O O O O O O O O O O Hf Hf O Hf Hf O O O O O O O O O O O O O Hf O Hf O Hf O O O Hf O O O O Hf O O O O O Hf O Hf O Hf Hf Hf Hf Hf Hf Hf Hf O O O Hf Hf O O Hf O O O Hf O Hf O Na O O Zr O Na O O O O Zr O O Zr Zr Na Na", "tags": "101111010100111100110011010010011000100010010101010101110000000101001001112111112221212111222121222222121211122211112212112111112122122222221112111111111111111111", "positions_angstrom": [[1.961, 0.35, 12.057], [8.316, 8.392, 5.598], [4.751, 4.486, 12.413], [10.151, 2.868, 12.722], [2.514, 1.659, 11.23], [8.645, 4.909, 12.324], [6.318, 6.711, 5.42], [3.468, 3.89, 13.292], [1.421, 1.264, 5.674], [6.349, 0.656, 10.404], [6.534, 1.057, 6.099], [5.37, 5.598, 6.112], [4.49, 9.328, 10.486], [4.329, 5.15, 9.801], [8.66, 9.054, 11.634], [1.361, 1.932, 10.086], [9.181, 1.003, 5.74], [1.27, 0.757, 8.971], [7.802, 10.217, 12.405], [10.236, 9.274, 11.892], [0.269, 9.429, 5.875], [5.67, 9.144, 5.907], [8.191, 7.59, 12.17], [3.239, 7.43, 9.243], [2.613, 5.385, 7.715], [6.584, 5.818, 11.02], [7.86, 4.992, 8.276], [8.038, 2.604, 7.457], [5.012, 5.531, 11.23], [3.978, 0.631, 5.875], [2.709, 4.539, 6.331], [9.087, 6.257, 10.136], [3.554, 8.038, 10.707], [3.137, 3.019, 6.628], [5.168, 0.045, 8.172], [8.206, 8.943, 8.499], [1.167, 9.85, 9.754], [0.126, 0.5, 6.257], [1.202, 4.577, 5.738], [2.591, 0.856, 8.044], [2.77, 2.851, 12.233], [9.595, 8.329, 7.92], [6.825, 8.054, 6.181], [4.406, 7.01, 11.64], [2.78, 1.459, 6.543], [3.848, 1.306, 10.351], [8.992, 4.563, 5.936], [8.105, 6.146, 11.437], [10.44, 6.802, 5.946], [7.728, 2.384, 11.762], [10.389, 5.257, 6.419], [1.22, 9.588, 11.359], [3.793, 6.082, 8.555], [2.191, 8.302, 11.539], [9.383, 3.691, 10.148], [6.875, 1.031, 11.89], [3.939, 5.173, 5.443], [8.042, 10.459, 7.933], [7.034, 8.044, 7.81], [0.086, 0.824, 7.87], [4.993, 6.322, 7.512], [9.786, 8.22, 6.305], [7.77, 4.099, 6.926], [8.238, 9.047, 10.083], [9.235, 4.966, 9.146], [4.924, 0.236, 9.777], [6.305, 4.276, 6.268], [5.329, 0.082, 6.549], [9.032, 3.363, 11.746], [7.97, 1.132, 6.822], [10.423, 5.112, 8.054], [5.662, 1.153, 12.932], [3.275, 4.605, 17.274], [7.038, 2.653, 18.854], [5.839, 7.155, 23.526], [4.554, 8.867, 17.809], [0.135, 5.821, 16.678], [6.086, 5.385, 17.779], [5.217, 2.416, 17.08], [1.784, 0.012, 19.435], [8.601, 1.904, 21.764], [1.881, 8.9, 23.152], [4.468, 0.152, 22.053], [4.664, 3.861, 19.938], [9.715, 3.654, 22.053], [6.766, 5.652, 19.6], [5.88, 5.398, 21.57], [7.368, 7.783, 14.644], [5.884, 9.987, 15.261], [4.646, 0.158, 19.99], [8.281, 7.15, 23.578], [3.029, 0.151, 23.577], [3.352, 5.402, 21.765], [4.744, 6.926, 19.933], [0.588, 7.153, 23.524], [4.832, 7.362, 15.386], [5.839, 3.651, 23.528], [0.631, 8.9, 21.567], [3.029, 3.651, 23.58], [1.881, 5.401, 23.152], [8.28, 0.151, 23.576], [7.133, 8.9, 23.154], [4.0, 3.056, 14.628], [1.882, 1.899, 23.152], [0.069, 8.773, 17.852], [0.63, 5.402, 21.566], [7.101, 10.214, 19.113], [8.6, 1.394, 18.652], [7.218, 7.564, 19.587], [3.352, 1.903, 21.764], [8.603, 8.901, 21.763], [8.601, 5.402, 21.762], [0.396, 7.764, 16.222], [1.154, 2.499, 17.342], [8.706, 0.124, 17.132], [2.231, 8.196, 15.795], [8.28, 3.653, 23.58], [5.879, 1.893, 21.57], [8.691, 8.835, 18.862], [0.629, 1.892, 21.568], [3.085, 2.662, 16.714], [7.808, 8.068, 17.106], [7.132, 1.9, 23.154], [5.579, 8.899, 19.478], [5.367, 1.421, 14.889], [3.178, 5.304, 19.124], [1.385, 1.943, 19.392], [6.562, 6.691, 16.059], [4.466, 3.652, 22.056], [5.181, 1.991, 19.274], [3.029, 7.151, 23.578], [5.88, 8.899, 21.57], [9.587, 0.011, 19.851], [9.718, 0.152, 22.051], [7.132, 5.401, 23.154], [3.352, 8.901, 21.763], [0.589, 3.653, 23.522], [4.467, 7.153, 22.053], [5.839, 0.152, 23.526], [0.588, 0.152, 23.524], [9.943, 2.71, 19.473], [6.994, 3.535, 16.784], [3.567, 0.708, 15.824], [9.718, 7.152, 22.051], [8.574, 5.105, 18.934], [0.489, 4.942, 13.0], [9.826, 8.863, 15.013], [8.95, 3.048, 17.095], [10.225, 4.374, 18.083], [7.129, 4.948, 15.426], [9.475, 2.384, 14.843], [2.23, 7.041, 18.994], [9.885, 7.561, 19.946], [2.467, 5.003, 13.757], [7.14, 2.128, 15.311], [4.005, 9.159, 16.025], [1.57, 4.166, 19.383], [3.279, 2.07, 18.628], [1.197, 8.617, 19.562], [7.999, 9.422, 15.563], [5.797, 8.19, 13.183], [3.068, 6.02, 15.556]]}, "structure_after_r2SCAN": {"cell_angstrom": [10.5, 10.5, 29.0], "elements": "O O O O Si O O Si O O O Si O O Si O O Si O O O O O O O O O O Si O Si O Si O O Si O Si O O O O Si O Si O O Si O O Si Si Si O O Si O O O O O Si Si O Si Si O Si Si Si O O O O O O O O O O O Hf Hf O Hf Hf O O O O O O O O O O O O O Hf O Hf O Hf O O O Hf O O O O Hf O O O O O Hf O Hf O Hf Hf Hf Hf Hf Hf Hf Hf O O O Hf Hf O O Hf O O O Hf O Hf O Na O O Zr O Na O O O O Zr O O Zr Zr Na Na", "tags": "101111010100111100110011010010011000100010010101010101110000000101001001112111112221212111222121222222121211122211112212112111112122122222221112111111111111111111", "positions_angstrom": [[1.975, 0.346, 12.046], [8.316, 8.392, 5.598], [4.725, 4.555, 12.381], [10.236, 2.936, 12.808], [2.521, 1.667, 11.229], [8.702, 4.952, 12.34], [6.318, 6.711, 5.42], [3.439, 3.966, 13.234], [1.421, 1.264, 5.674], [6.378, 0.718, 10.38], [6.534, 1.057, 6.099], [5.37, 5.598, 6.112], [4.523, 9.371, 10.491], [4.334, 5.154, 9.787], [8.678, 9.06, 11.617], [1.361, 1.929, 10.09], [9.181, 1.003, 5.74], [1.27, 0.757, 8.971], [7.848, 10.257, 12.371], [10.258, 9.243, 11.863], [0.269, 9.429, 5.875], [5.67, 9.144, 5.907], [8.163, 7.603, 12.123], [3.272, 7.452, 9.229], [2.613, 5.385, 7.715], [6.627, 5.763, 10.992], [7.86, 4.992, 8.276], [8.038, 2.604, 7.457], [5.046, 5.561, 11.19], [3.978, 0.631, 5.875], [2.709, 4.539, 6.331], [9.083, 6.28, 10.102], [3.598, 8.069, 10.687], [3.137, 3.019, 6.628], [5.168, 0.045, 8.172], [8.206, 8.943, 8.499], [1.184, 9.847, 9.746], [0.126, 0.5, 6.257], [1.202, 4.577, 5.738], [2.591, 0.856, 8.044], [2.798, 2.838, 12.248], [9.595, 8.329, 7.92], [6.825, 8.054, 6.181], [4.491, 7.057, 11.592], [2.78, 1.459, 6.543], [3.857, 1.332, 10.341], [8.992, 4.563, 5.936], [8.134, 6.144, 11.415], [10.44, 6.802, 5.946], [7.866, 2.402, 11.723], [10.389, 5.257, 6.419], [1.246, 9.576, 11.348], [3.793, 6.082, 8.555], [2.239, 8.31, 11.534], [9.455, 3.729, 10.173], [6.958, 1.098, 11.847], [3.939, 5.173, 5.443], [8.042, 10.459, 7.933], [7.034, 8.044, 7.81], [0.086, 0.824, 7.87], [4.993, 6.322, 7.512], [9.786, 8.22, 6.305], [7.77, 4.099, 6.926], [8.237, 9.072, 10.075], [9.235, 4.966, 9.146], [4.948, 0.276, 9.775], [6.305, 4.276, 6.268], [5.329, 0.082, 6.549], [9.148, 3.416, 11.788], [7.97, 1.132, 6.822], [10.423, 5.112, 8.054], [5.763, 1.28, 12.896], [3.55, 4.961, 17.087], [7.347, 2.982, 18.655], [6.185, 7.527, 23.368], [4.853, 9.116, 17.688], [0.361, 6.152, 16.444], [6.389, 5.731, 17.63], [5.494, 2.765, 16.921], [2.091, 0.375, 19.271], [8.948, 2.276, 21.606], [2.228, 9.273, 22.994], [4.814, 0.524, 21.895], [5.016, 4.252, 19.774], [10.062, 4.026, 21.895], [7.066, 6.003, 19.447], [6.226, 5.77, 21.412], [7.64, 8.118, 14.528], [6.151, 10.292, 15.25], [4.998, 0.524, 19.823], [8.627, 7.522, 23.42], [3.376, 0.524, 23.419], [3.699, 5.774, 21.607], [5.077, 7.285, 19.782], [0.935, 7.526, 23.366], [5.1, 7.654, 15.225], [6.185, 4.023, 23.37], [0.978, 9.272, 21.409], [3.376, 4.023, 23.422], [2.227, 5.773, 22.994], [8.627, 0.523, 23.418], [7.48, 9.272, 22.996], [4.122, 3.235, 14.553], [2.228, 2.271, 22.994], [0.391, 9.107, 17.691], [0.976, 5.774, 21.408], [7.444, 10.549, 18.895], [8.919, 1.736, 18.46], [7.549, 7.911, 19.436], [3.699, 2.275, 21.606], [8.95, 9.273, 21.605], [8.947, 5.775, 21.604], [0.656, 8.107, 16.044], [1.427, 2.793, 17.193], [9.066, 0.537, 16.89], [2.496, 8.48, 15.616], [8.626, 4.025, 23.422], [6.226, 2.266, 21.412], [9.025, 9.164, 18.716], [0.975, 2.265, 21.41], [3.342, 3.002, 16.585], [8.141, 8.416, 16.96], [7.478, 2.272, 22.996], [5.918, 9.26, 19.32], [5.601, 1.692, 14.843], [3.5, 5.663, 18.937], [1.689, 2.303, 19.257], [6.833, 7.032, 15.946], [4.813, 4.025, 21.898], [5.489, 2.366, 19.105], [3.376, 7.523, 23.42], [6.227, 9.271, 21.412], [9.904, 0.37, 19.682], [10.064, 0.524, 21.893], [7.479, 5.773, 22.996], [3.699, 9.274, 21.605], [0.936, 4.026, 23.364], [4.814, 7.526, 21.895], [6.186, 0.525, 23.368], [0.935, 0.524, 23.366], [10.246, 3.07, 19.305], [7.304, 3.853, 16.574], [3.829, 0.968, 15.81], [10.064, 7.524, 21.893], [8.889, 5.466, 18.79], [0.208, 5.032, 13.707], [10.103, 9.225, 14.85], [9.255, 3.418, 16.914], [10.517, 4.736, 17.928], [7.419, 5.314, 15.268], [9.908, 2.212, 15.004], [2.545, 7.39, 18.833], [10.232, 7.922, 19.798], [2.402, 5.035, 13.732], [7.399, 2.43, 15.15], [4.262, 9.441, 15.922], [1.858, 4.558, 19.185], [3.575, 2.475, 18.528], [1.531, 8.977, 19.395], [8.26, 9.759, 15.407], [5.966, 8.346, 13.084], [3.308, 6.307, 15.281]]}, "run_times": ["melt and quench of 2 cells with the learned potential PET-MAD, 64 runs (162 atoms): 2,088 to 6,656 s each on 4 vCPUs (AMD EPYC, Intel Xeon).", "r²SCAN relaxation, 127 runs (162 atoms): 109 to 982 s each on 16 vCPUs (AMD EPYC, Intel Xeon).", "HSE06 single point, 4 runs (162 atoms): 477 to 1,001 s each on 16 vCPUs (AMD EPYC, Intel Xeon)."]}